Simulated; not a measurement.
{"step": "TaCl5* → TaCl4* + Cl*", "covered_by": "Ta*, 27 in the cell, or 17.7 a nm²", "face": "TaSi₂(10-12)", "about": "Part of a network of reactions for the thermal atomic layer deposition of TaSi2 on itself. The slab was cut from the crystal at rev-vdW-DF2's lattice (a = 4.800, c = 6.586 Å), and is 7.6 Å thick, with its lowest 52% of atoms held and Si outermost. In rev-vdW-DF2 it had the lowest surface energy of 24 endings of 6 low-index faces that aren't polar, each in its smallest cell, at chemical potentials midway between those of the film's equilibria with its two neighbouring solids. In rev-vdW-DF2's tests of this slab with Cl, CO and an adatom, a finer k-mesh than the energies' moved an energy of adsorption by up to 0.009 eV (0.6%), a wider cell (where the site was the same) by 0.01 eV (0.7%), and more held layers by 0.06 eV (3.8%), where the percentages are of those energies' mean size.", "method": "Plane-wave PAW DFT in our DFT code. rev-vdW-DF2 made the structures and vibrations, from starts that learned potentials proposed, and r²SCAN+rVV10, optB88-vdW and RPBE are single points on those structures. optB88-vdW is close kin to rev-vdW-DF2, so their agreement shows little. RPBE has no dispersion, so it binds large fragments too weakly, to the slab and to each other. A star marks what is adsorbed. Energies are electronic, with no zero-point energy unless they say so. PET-MAD ran with D3 dispersion. The slab is Ta27Si60, with its lowest 45 atoms held, in a cell of 1.53 nm² by 27.5 Å, with a dipole correction. Its k-mesh is 2×2 shifted for structures and 3×3 shifted for energies, which are extrapolated from a Gaussian smearing of 0.2 eV. Each energy had a search for lower electronic states. rev-vdW-DF2's also tested for a magnet, and the other methods have spin only where it found one. In a bond or a structure the slab's atoms are marked (s) and the layer's (l), and z is from the slab's highest atom under the layer alone. Atoms count as bonded within 1.22 times the sum of their covalent radii plus 0.1 Å, and hollows of different stacking aren't told apart. Wavenumbers are with the slab held still, so by the reduced mass the stretch of a bond to one of its atoms is too low, by up to about half where that atom is much the lighter. The layer is held still too, so the stretch of a heavy atom's bond to one of its light atoms can be several times too low. The layer serves as the surface. Its atoms stay near their places in the lowest arrangement found in which all touch the slab, and none of the slab's moves by over about 1.8 Å. Each energy is taken against that layer alone. Whatever the equation names is added to the whole layer. Whether such a layer would form, or last at a process's temperature, isn't tested here. Each reactant and product is at its lowest found, in a cell of its own with the whole layer.", "the_layer_alone_in_rev-vdW-DF2": {"copies_by_their_bonds": {"Ta to 1 Si": 9, "Ta to 3 Si and 1 Ta": 4, "Ta to 3 Si and 2 Ta": 3, "Ta to 2 Si and 1 Ta": 3, "Ta to 4 Si and 3 Ta": 3, "Ta to 5 Si and 2 Ta": 3, "Ta to 2 Si": 2}, "contacts_of_bonding_length_between_copies": {"Ta–Ta": 88}, "it_rebuilds_the_face": "It moves atoms of the slab by up to about 1.7 Å."}, "search": "The learned potential PET-MAD began 18 scans and 40 guesses with the bonds half made, and refined the lowest. DFT tried 3 of its lowest paths, and a lower one may exist. Moves between sites are taken to be faster than the step.", "known_errors": ["Against 15 barriers of small molecules on Ru, Rh, Ir and NiAl, derived from measurements (three are those of functionals that match molecular beams, one of them RPBE), the mean absolute error was 0.41 eV (46% of the mean size) in rev-vdW-DF2, 0.50 (55%) in r²SCAN+rVV10, 0.35 (39%) in optB88-vdW and 0.16 (18%) in RPBE. On average rev-vdW-DF2 put the 7 from the gas 0.56 eV (77%) too low, the 5 splittings on the surface 0.29 eV (31%) too low and the 3 recombinations 0.28 eV (22%) too high. In rev-vdW-DF2, 29 differences between them of over 0.2 eV (0.87 on average) were 58% off, and 86% had the right sign. So rev-vdW-DF2 missed our pass mark (0.2 eV and 25%, with differences under 50% off and 85% right in sign). RPBE met it. Trends between faces are barely tested. No measured case had a halogen, a precursor or a large ligand, or was on Mo or a silicide.", "In all 26 whole reactions that were checked against tabulated enthalpies (of metal halides, carbonyls and RuO₄), all four methods put the way from the gaseous precursor to the film too far uphill, by a mean 1.6 to 1.9 eV a molecule (47% to 57% of the mean size). Their spread doesn't show this error, and how it's shared among the steps is unknown.", "That check is of clean faces. Among spectators only two values were checked, water's binding among O on Ru and CO's barrier to burning among O on Rh (with 0.44 of a layer, against the measured 0.5), and the mean absolute error was 0.18 eV (20% of the mean size) in rev-vdW-DF2, 0.33 (37%) in r²SCAN+rVV10, 0.18 (21%) in optB88-vdW and 0.27 (30%) in RPBE. These are too few for a pass.", "A lower arrangement may exist. A fragment that is no step's reactant has seldom had such a start.", "Of 161 random states and tops on covered faces, a search twice as long from another seed found one lower by over 0.1 eV for 29 (18%), by 1.12 eV at most, and only a higher one for 25. It found one for 1 of the 2 that had none.", "In 14 random cases with no spin in the narrower cells, VASP's r²SCAN+rVV10 gave the saddles' heights over their two ends within 0.008 eV of this program's on average (1.0% of their mean size), and 0.04 eV at worst."], "outcome": "The top is a saddle that was converged on DFT's forces, with a negative curvature along its mode. DFT relaxations from its two sides gave the structures before and after it. Those could stop at 0.05 eV/Å, so either may be a shelf and no true minimum.", "top_above_the_reactants_eV": {"covered": {"rev-vdW-DF2": 0.25, "r²SCAN+rVV10": 0.13, "optB88-vdW": 0.41, "RPBE": 0.91, "range": "0.78 eV, 184% of their mean size (0.28 eV without RPBE)"}, "clean": {"rev-vdW-DF2": 0.28, "r²SCAN+rVV10": 0.27, "optB88-vdW": 0.27, "RPBE": 0.24}}, "top_above_the_free_molecule_eV": {"covered": {"rev-vdW-DF2": -5.93, "r²SCAN+rVV10": -6.74, "optB88-vdW": -5.8, "RPBE": -3.77, "range": "2.97 eV, 53% of their mean size (0.94 eV without RPBE)", "signs": "agree"}, "clean": {"rev-vdW-DF2": -1.53, "r²SCAN+rVV10": -1.59, "optB88-vdW": -1.39, "RPBE": 0.18}}, "rise_of_the_top_from_the_clean_face_eV": {"rev-vdW-DF2": -4.4, "r²SCAN+rVV10": -5.16, "optB88-vdW": -4.4, "RPBE": -3.95, "range": "1.21 eV, 27% of their mean size (0.76 eV without RPBE)", "signs": "agree"}, "rates": {"about": "By transition-state theory, at kT/h over the highest in free energy of the top and the two sides, with no tunnelling, diffusion or count of equivalent paths. Where two fragments meet, a constant is per site, and is to be multiplied by both coverages. The adsorbate's atoms vibrate harmonically on a rigid slab, with imaginary modes and those under 50 cm⁻¹ raised to that, which understates the entropy of what is loosely bound. They leave out the layer's own vibrations and the entropy of its arrangements. The products apart have no energy here, so no rise to them is counted.", "°C": [200, 300, 400], "forward": {"rev-vdW-DF2_zero_point_change_to_the_top_eV": -0.01, "rev-vdW-DF2_prefactor_over_the_top_at_300_°C_per_s": "2.5e+12", "log10_rate_constant_per_s": {"rev-vdW-DF2": [9.9, 10.3, 10.7], "r²SCAN+rVV10": [11.1, 11.3, 11.5], "optB88-vdW": [8.1, 8.9, 9.4], "RPBE": [2.8, 4.5, 5.7], "range": [8.3, 6.8, 5.8], "range_without_RPBE": [3.0, 2.4, 2.1]}}, "from_the_gas": {"about": "Of an ideal gas that is trapped at every collision, and then either leaves or takes this step, on 15 sites a nm².", "collisions_per_site_and_s_at_10_Pa": [4300.0, 3900.0, 3600.0], "log10_chance_per_collision": {"rev-vdW-DF2": [0.0, 0.0, 0.0], "r²SCAN+rVV10": [0.0, 0.0, 0.0], "optB88-vdW": [0.0, 0.0, 0.0], "RPBE": [0.0, 0.0, 0.0], "range": [0.0, 0.0, 0.0], "range_without_RPBE": [0.0, 0.0, 0.0]}}}, "in_rev-vdW-DF2": {"apart": {"TaCl5*": "Ta to 5 Ta; Cl to 2 Ta (×2); Cl to 1 Ta (×2)", "Cl*": "Cl to 2 Ta"}, "along_the_path": {"before": {"eV_against_the_top_on_the_structures_mesh": -0.11, "parting_Ta1–Cl6_Å": 2.75, "bonded": "Ta to 6 Ta; Cl to 2 Ta (×2); Cl to 1 Ta; Cl to 3 Ta"}, "top": {"eV_against_the_top_on_the_structures_mesh": 0.0, "parting_Ta1–Cl6_Å": 3.43, "bonded": "Ta to 6 Ta; Cl to 2 Ta (×3); Cl to 1 Ta"}, "after": {"eV_against_the_top_on_the_structures_mesh": -0.16, "parting_Ta1–Cl6_Å": 3.99, "bonded": "Ta to 6 Ta; Cl to 2 Ta (×3); Cl to 1 Ta"}}, "at_the_top": {"bonds_to_the_slab_Å": {"Ta1–Ta(l)": [2.9, 2.95, 2.95, 3.02, 3.21, 3.25], "Cl3–Ta(l)": [2.52, 2.62], "Cl4–Ta(l)": [2.42], "Cl5–Ta(l)": [2.44, 2.64], "Cl6–Ta(l)": [2.42, 2.56]}, "own_bonds_Å": {"Ta1–Cl2": 2.4, "Ta1–Cl3": 2.6, "Ta1–Cl4": 2.61, "Ta1–Cl5": 2.63}, "bader_charge_e": -2.19, "bader_charges_e": {"Ta1": 0.97, "Cl2": -0.6, "Cl3": -0.66, "Cl4": -0.61, "Cl5": -0.66, "Cl6": -0.64}, "work_function_eV": {"the_layer_alone": 4.36, "with_it": 4.73}, "wavenumbers_cm-1": "59i 65 70 75 96 106 122 138 150 154 177 183 190 251 272 282 289 303", "structure_Å": "Ta1 0.00 0.00 2.92; Cl2 -0.46 1.33 4.87; Cl3 2.35 -0.06 4.05; Cl4 -0.55 -2.15 4.30; Cl5 -2.63 -0.05 3.11; Cl6 1.43 3.11 2.97; Ta(l) 2.53 -1.89 2.32; Ta(l) 2.79 1.27 1.83; Ta(l) -1.76 -0.35 0.64; Ta(l) 0.09 -2.82 2.06; Ta(l) 1.28 -0.39 0.28; Ta(l) -0.16 1.90 0.59; Ta(l) -4.32 -0.93 1.60; Ta(l) 1.52 3.91 0.68"}}, "doubts": ["Some of these results are doubtful; see the notes after them."], "notes_on_the_results": {"doubts": ["TaCl5* moves an atom of the slab or the layer by 0.95 Å, so it doesn't simply lie on the face as that was cut.", "In rev-vdW-DF2 2 of 5 starts of TaCl5* didn't stay as they were. The lowest of those became TaCl4* + Cl*, 0.54 eV below the given state, which may be short-lived.", "On PET-MAD 88 of 112 starts of TaCl5* broke up, so it may split as it lands. Its state is only the lowest that stayed whole.", "Cl* moves distant atoms of the slab or the layer by up to 0.94 Å, so its energy may include a change of the face itself.", "In rev-vdW-DF2 1 of 5 starts of Cl* didn't stay as they were. The lowest of those moved an atom of the surface by 1.9 Å, 0.27 eV below the given state, which may be short-lived.", "The top moves distant atoms of the slab or the layer by up to 0.59 Å, so its energy may include a change of the face itself."]}, "run_times": ["a search for a fragment's layers with the learned potential PET-MAD (117 atoms): 2,686 s on 16 vCPUs (AMD EPYC).", "anneals by molecular dynamics, and relaxations with a learned potential, and not DFT (114 atoms): 105 s on one shared H100.", "relaxations with a learned potential, and not DFT (114 atoms): 2 s on one shared H100.", "rev-vdW-DF2 relaxation of a slab in our DFT code, 5 runs (114 atoms): 230 to 325 s each on 16 vCPUs (AMD EPYC).", "rev-vdW-DF2 single point on a slab in our DFT code, with a search for lower electronic states, 2 runs (114 atoms): 65 to 702 s each on 16 vCPUs (AMD EPYC).", "a search for a fragment's poses with the learned potential PET-MAD (120 atoms): 1,658 s on 16 vCPUs (AMD EPYC).", "a search for a step's saddles with the learned potential PET-MAD (120 atoms): 1,020 s on 16 vCPUs (AMD EPYC).", "rev-vdW-DF2 search for a saddle and its ends in our DFT code, with the learned potential PET-MAD choosing the steps (120 atoms): 2,778 s on 16 vCPUs (AMD EPYC).", "a run of our DFT code that needed more memory, 2 runs (114 to 120 atoms): 231 to 266 s each on 16 vCPUs (AMD EPYC).", "rev-vdW-DF2 single point on a slab in our DFT code, with a search for lower electronic states, 2 runs (114 to 120 atoms): 350 to 370 s each on 32 vCPUs (AMD EPYC).", "r²SCAN+rVV10 single point on a slab in our DFT code, with a search for lower electronic states, 2 runs (114 to 120 atoms): 651 to 786 s each on 16 vCPUs (Intel Xeon).", "optB88-vdW single point on a slab in our DFT code, with a search for lower electronic states, 2 runs (114 to 120 atoms): 213 to 466 s each on 16 vCPUs (AMD EPYC, Intel Xeon).", "RPBE single point on a slab in our DFT code, with a search for lower electronic states, 2 runs (114 to 120 atoms): 189 to 335 s each on 16 vCPUs (AMD EPYC, Intel Xeon).", "rev-vdW-DF2 force constants of an adsorbate by finite differences in our DFT code (120 atoms): 4,330 s on 16 vCPUs (Intel Xeon)."]}